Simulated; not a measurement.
{"formula": "AgZnFeF6", "space_group": "P-31c", "property": "lattice thermal conductivity", "of": {"temperature_K": 300}, "method": {"name": "the phonons' Boltzmann equation with three-phonon, four-phonon and isotope scattering but none by spins, and wave-like tunnelling between branches, on forces from r²SCAN+U", "program": "The DFT code, phono3py 4.13 and FourPhonon 1.3, with our own scripts for the force constants", "known_error": "In our test of r²SCAN near 300 K on 7 crystals with such strongly damped phonons, it was typically a factor of 1.4 from the measured value, and mostly too low. None of those was a metal or a magnet, or held hydrogen."}, "notes": ["The crystal is taken as perfectly ordered, and any mixing of its elements on one kind of site, as in a solid solution, would usually lower the conductivity, and greatly if their masses differ widely.", "The conductivity is a mean over directions, for the perfect lattice as it is at 0 K, whether or not that survives to this temperature.", "The force constants were fitted to the forces in 40 randomly displaced supercells, with Born charges found by perturbation theory with PBEsol+U, on the crystal as relaxed in that, with a U of 3.5 eV on Fe.", "The strongest bonds set the cubic forces' share, which says little of a loosely held atom.", "The carriers' medians are weighted by the heat that each mode carries, and that of the free path needn't be the product of the other two. These medians follow whichever modes still carry the heat, so more scattering can raise them.", "Branches are counted from the lowest at each wavevector.", "The phonons' mesh has 405 wavevectors, and a listed mode's share of the heat is that of all its equivalent wavevectors together. The modes nearest Γ also stand for the longer waves that the mesh misses, so their shares, and those of the lowest frequencies, depend on the mesh. The four-phonon rates are sampled at random, so the lifetime and share of a mode that is scattered mostly that way can be far off.", "Tunnelling between branches is in the conductivity, and is left out of the shares of the heat and of the medians.", "The heat capacity and the diffusivity too are the vibrations' alone.", "Wavevectors q are in the reciprocal axes of the conventional cell.", "The remaining notes are on the crystal's structure and ground state.", "In our tests on five chlorides and bromides, the gap in r²SCAN with a U was up to 1.5 eV too narrow. We have tested no fluoride, whose gap may be several eV too narrow.", "r²SCAN+U can choose the wrong magnetic order, or give one to a crystal that really has none."], "caution": "Some of these results are doubtful; see the notes after them.", "structure": {"cell": {"a": 5.319, "c": 10.102}, "sites": [["Ag", "2b", 0, 0, 0], ["Zn", "2c", "1/3", "2/3", 0.25], ["Fe", "2d", "2/3", "1/3", 0.25], ["F", "12i", 0.0119, 0.3786, 0.6441]], "relaxed_in": "r²SCAN+U (U = 2.5 eV on Fe)", "starting_structure": "a calculated one from the Alexandria database"}, "values": {"conductivity_W_per_m_K": 1.6, "conductivity_by_axis_W_per_m_K": {"a": 1.9, "b": 1.9, "c": 0.98}, "isotopically_pure_conductivity_W_per_m_K": 1.6, "conductivity_in_100_nm_grains_W_per_m_K": 1.4, "conductivity_by_axis_within_one_100_nm_grain_W_per_m_K": {"a": 1.7, "b": 1.7, "c": 0.87}, "frequency_below_which_heat_is_carried_in_100_nm_grains_cm-1": {"50%": 49, "90%": 205}, "percent_of_heat_by_the_lowest_three_branches_in_100_nm_grains": 46, "lattice_thermal_diffusivity_mm2_per_s": 0.61, "isochoric_heat_capacity_MJ_per_m3_K": 2.61, "heat_carriers": {"median_free_path_nm": 6.1, "median_speed_km_per_s": 1.8, "median_lifetime_ps": 3.4, "percent_of_heat_capacity_that_carries_half_the_heat": 1.8}, "frequency_below_which_heat_is_carried_cm-1": {"50%": 43, "90%": 201}, "percent_of_heat_by_frequency_cm-1": {"0 to 50": 56, "50 to 100": 23, "100 to 150": 6, "150 to 200": 4, "200 to 250": 3, "250 to 300": 1, "300 to 350": 1, "350 to 400": 2, "over 400": 3}, "percent_of_heat_by_branch": {"1": 16, "2": 21, "3": 14, "4": 13, "5": 6, "6": 4, "7 to 54": 26}, "modes_that_carry_the_most_heat": [{"branch": 3, "at": "q = (1/9, 0, 0)", "equivalent_wavevectors": 6, "frequency_cm-1": 39, "speed_km_per_s": 4.6, "lifetime_ps": 7.3, "percent_of_heat": 6.1}, {"branch": 4, "at": "q = (1/9, 0, 1/5)", "equivalent_wavevectors": 12, "frequency_cm-1": 43, "speed_km_per_s": 4.2, "lifetime_ps": 4.7, "percent_of_heat": 5.2}, {"branch": 2, "at": "q = (1/9, 0, 1/5)", "equivalent_wavevectors": 12, "frequency_cm-1": 20, "speed_km_per_s": 2.2, "lifetime_ps": 16, "percent_of_heat": 5.1}, {"branch": 1, "at": "q = (1/9, 0, 1/5)", "equivalent_wavevectors": 12, "frequency_cm-1": 18, "speed_km_per_s": 1.8, "lifetime_ps": 19, "percent_of_heat": 3.9}, {"branch": 2, "at": "q = (1/9, 0, 0)", "equivalent_wavevectors": 6, "frequency_cm-1": 18, "speed_km_per_s": 2.3, "lifetime_ps": 15, "percent_of_heat": 3.1}, {"branch": 3, "at": "q = (0, 0, 1/5)", "equivalent_wavevectors": 2, "frequency_cm-1": 21, "speed_km_per_s": 3.1, "lifetime_ps": 20, "percent_of_heat": 2.1}, {"branch": 1, "at": "q = (1/9, 0, 0)", "equivalent_wavevectors": 6, "frequency_cm-1": 12, "speed_km_per_s": 1.4, "lifetime_ps": 25, "percent_of_heat": 2.0}, {"branch": 5, "at": "q = (1/9, 0, 2/5)", "equivalent_wavevectors": 12, "frequency_cm-1": 53, "speed_km_per_s": 3.4, "lifetime_ps": 2.7, "percent_of_heat": 1.5}], "heat_capacity_weighted_anharmonic_linewidth_percent_of_frequency": 5.3, "cubic_forces_at_classical_thermal_displacements_percent_of_harmonic": 23, "four_phonon_percent_of_heat_carrying_phonons_scattering": 17, "tunnelling_percent_of_conductivity": 24}, "ground_state": {"method": "r²SCAN+U", "program": "dft", "energy_above_hull_meV_per_atom": 31, "magnetic_order": "antiferromagnetic"}, "notes_on_the_results": {"notes": ["The forces are those of the antiferromagnetic state that was calculated, at 0 K. Its spins then have less symmetry than the crystal, so the fit averages the force constants over their domains, and misses the harmonic forces by 0.8%. Heat that the spins carry is left out, and so is their scattering of phonons. That scattering would lower the lattice's part, above all where the spins are disordered. In our test at 300 K, MnF₂, MnO and MnTe, and NiO and Fe₂O₃ with a U, came out at 0.7 to 1.4 times their measured conductivities, but Cr₂O₃ at 3.4 times.", "The conductivity would be 16% higher without four-phonon scattering, and unchanged in the relaxation-time approximation.", "Our own correction for the longest sound waves, which phono3py's mesh samples poorly, gives 9% of the conductivity.", "The grains' walls are taken to scatter every phonon. The conductivity in grains includes 0.39 W/(m K) of tunnelling, which was calculated again with the walls' scattering added to the modes' widths. The values by axis within one grain include tunnelling.", "Tunnelling isn't calculated again for the mean values without four-phonon scattering and with one isotope of each element, but is held at 0.39 W/(m K).", "By the fitted force constants, the lowest optical mode at Γ is 49 cm⁻¹, moving the atoms mostly perpendicular to c, with 49% of its kinetic energy on F, 28% on Zn and 23% on Fe; and the lowest mode of the waves that double the cell, at A, is 29 cm⁻¹, moving the atoms mostly perpendicular to c, with 36% of its kinetic energy on F, 27% on Ag, 21% on Zn and 17% on Fe. Under 40 cm⁻¹ the fit can be off by tens of cm⁻¹, and can hide a weak instability. A mode can be low because its atoms are heavy, so these shares needn't show which atom is held most loosely.", "At 300 K its phonons are strongly damped. Heat then also shifts their frequencies, which is left out, and can change the value by a third or more.", "A separate calculation of its harmonic spectrum, by frozen waves, found no imaginary mode at its own wavevectors."]}, "run_times": {"this_property": ["Drawing of randomly displaced supercells: 2 s on 4 vCPUs (Intel Xeon).", "r²SCAN+U single point, 44 runs (spin-polarised): from 46 s (144 atoms, 3 k-points) to 4.1 min (180 atoms, 9 k-points) on 16 vCPUs, summing to 62 min.", "PBEsol+U single point, 2 runs (36 atoms, spin-polarised): 10 s (24 k-points) and 21 s (90 k-points) on 16 vCPUs (AMD EPYC).", "PBEsol+U relaxation (36 atoms, 24 k-points, spin-polarised, 5 steps): 16 s on 16 vCPUs (AMD EPYC).", "PBEsol+U single point with band energies, 3 runs (36 atoms, 90 k-points, spin-polarised): from 24 s (bands at 10 k-points) to 47 s (bands at 55 k-points) on 16 vCPUs (AMD EPYC), summing to 1.7 min.", "PBEsol+U DFPT permittivity and Born charges with their ground state (36 atoms, 54 k-points, further k-points of its own for the field's response, spin-polarised): 2.0 min on 16 vCPUs (AMD EPYC).", "phono3py and FourPhonon, phonon Boltzmann transport with three-phonon scattering and randomly sampled four-phonon processes, after a fit of force constants to given forces (18 atoms, 405 three-phonon q-points): 4.0 min on 16 vCPUs (AMD EPYC).", "Together these used 19 vCPU-hours."]}}